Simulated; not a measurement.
{"formula": "CuPtRhS4", "space_group": "Imma", "property": "dielectric response", "method": {"name": "r²SCAN perturbation theory, at 0 K", "program": "dft", "known_error": "In our tests against measurements, in r²SCAN, electronic permittivities over 5, in transition metals' compounds, were typically 16% too high (12 crystals), and static ones under 20 in those compounds were 13% off (10, mostly measured at room temperature)."}, "notes": ["In our tests on crystals that have gaps under 1.5 eV and no Pb or Bi, the electronic permittivity was up to 40% off.", "Our six compounds of Cu had electronic permittivities 15 to 38% too high.", "The indices and the reflectance, at normal incidence, hold well below the gap and above the vibrations, and the polarisability is by Clausius and Mossotti's relation. A single permittivity is a mean over directions, and the single index and the reflectance follow from the mean electronic permittivity. The principal indices are listed lowest first, and the birefringence is their spread.", "Tensors have x along a and y in the plane of a and b, and a Born tensor is that of the atom at its site's listed position, with a row for each direction of the field. An element's sites are numbered in the structure's order.", "The listed frequencies are harmonic, at Γ and transverse, with each degenerate set given once. Stability away from Γ wasn't calculated.", "The values leave out spin–orbit coupling.", "The remaining notes are on the crystal's structure and ground state.", "r²SCAN puts Cu's and Ag's filled d levels too high, so such a compound's gap is typically 0.6 to 1.1 eV too narrow, and can close."], "caution": "Some of these results are doubtful; see the notes after them.", "structure": {"cell": {"a": 6.953, "b": 7.032, "c": 9.889}, "sites": [["Cu", "4e", 0, 0.25, 0.6298], ["Pt", "4a", 0, 0, 0], ["Rh", "4c", 0.25, 0.25, 0.25], ["S", "8h", 0, 0.021, 0.2415], ["S", "8i", 0.2326, 0.25, 0.0107]], "relaxed_in": "r²SCAN", "starting_structure": "a calculated one from the Alexandria database"}, "values": {"static_permittivity": 15.1, "electronic_permittivity": 14.9, "ionic_permittivity": 0.28, "refractive_index": 3.85, "principal_refractive_indices": [3.845, 3.86, 3.86], "birefringence": 0.015, "reflectance_below_the_gap": 0.346, "electronic_polarisability_Å3_per_formula_unit": 23.7, "static_permittivity_tensor": [[15.0, 0, 0], [0, 15.3, 0], [0, 0, 15.2]], "electronic_permittivity_tensor": [[14.8, 0, 0], [0, 14.9, 0], [0, 0, 14.9]], "born_charges_e": [{"site": "Cu", "mean": -0.11, "tensor": [[-0.15, 0, 0], [0, -0.03, 0], [0, 0, -0.14]]}, {"site": "Pt", "mean": 1.27, "tensor": [[0.49, 0, 0], [0, 1.9, 0.81], [0, 0.61, 1.43]]}, {"site": "Rh", "mean": 0.8, "tensor": [[1.09, 0, 0.22], [0, 0.75, 0], [0.28, 0, 0.57]]}, {"site": "S1", "mean": -0.49, "tensor": [[-0.59, 0, 0], [0, -0.22, -0.38], [0, -0.34, -0.67]]}, {"site": "S2", "mean": -0.49, "tensor": [[-0.12, 0, -0.42], [0, -1.09, 0], [-0.47, 0, -0.27]]}], "infrared_active_frequencies_cm-1": [113, 114, 122, 126, 129, 173, 189, 198, 204, 253, 317, 321, 325, 338, 342, 345, 351, 358, 362, 378], "permittivity_that_each_adds": [0.0, 0.0, 0.01, 0.01, 0.0, 0.0, 0.0, 0.0, 0.0, 0.01, 0.0, 0.0, 0.0, 0.06, 0.0, 0.02, 0.01, 0.05, 0.07, 0.03], "other_optical_frequencies_cm-1": [108, 117, 117, 124, 200, 281, 282, 284, 289, 292, 296, 302, 311, 319, 338, 359, 364, 369, 389], "highest_polar_longitudinal_frequency_cm-1": 380}, "ground_state": {"method": "r²SCAN", "program": "dft", "energy_above_hull_meV_per_atom": 0, "magnetic_order": "none"}, "notes_on_the_results": {"notes": ["The k-mesh may be coarse for the vibrations. It wasn't refined further, since a small error in their forces would change the static permittivity by under 4%.", "The least direct gap is only 0.80 eV in r²SCAN, whose gaps are usually too narrow, so the electronic permittivity and the figures that grow with it may be too large. In our tests r²SCAN's ε∞ was 7% above measurement in GaAs, but 29% in Cu₂O, whose band edge has d states.", "Of the 0.28 that the ions add to the mean permittivity, 0.07 comes from the vibration at 362 cm⁻¹ (kinetic energy 90% S), 0.06 from that at 338 cm⁻¹ (75% S, 12% Rh and 10% Pt) and 0.05 from that at 358 cm⁻¹ (69% S and 30% Rh). The polar vibrations' mean frequency, weighted by what each adds and taken over inverse squares, is 296 cm⁻¹. That leaves out those under 126 cm⁻¹, which together add only 0.01.", "The lowest optical vibration's kinetic energy is 97% Cu, and the highest one's 100% S.", "The structure's symmetry forbids piezoelectricity."]}, "run_times": {"this_property": ["r²SCAN DFPT Γ-point phonons, permittivity and Born charges with their ground state (14 atoms, 192 k-points, further k-points of its own for the field's response): 1.8 min on 16 vCPUs (Intel Xeon)."]}}